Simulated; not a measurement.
{"formula": "TmNiAl2", "space_group": "Cmcm", "property": "orbital make-up of the electronic states", "method": {"name": "r²SCAN, with Löwdin's projections of the states", "program": "our DFT code", "known_error": "In our tests on 61 crystals, our DFT code and VASP agreed within 0.05 eV on a centre and 1 point on a share nine times in ten, but another choice of orbitals often changes a share by 10 to 60% of itself, and typically moves a centre by 0.1 eV, or by 0.3 for an early metal's d and 0.7 for a metal's p."}, "notes": ["Our DFT code projects the states on free atoms' orbitals, made orthogonal by Löwdin's method, and our own script averages over energy, so counts and shares are approximate.", "A shell's centre is the mean energy of the middle 80% of its filled states, over all its element's atoms, and its marks are the means around their 10% and 90% points. Its count includes its share of the bonds, so a formally empty shell has one too.", "Energies are from the Fermi level, and states are counted down to −12 eV, or −17 for Tm 5d and Al 3p. A shell may have gaps between its marks, so its centre is a mean and needn't be a level. Weight in a distant band can pull a mark far out, and the centre too.", "Densities of states are of both spins, and are converged to about 5%, except beside narrow peaks and in dips. Those at the Fermi level are averaged over about 0.1 eV, so beside a steep edge they take in its tail.", "The rest of the states lies in shells that aren't named, such as most elements' outer s, or in no orbital, as between the atoms. Most metals' empty p shells aren't projected on, so their neighbours' counts and shares take in part of that weight.", "The d shell of Tm is wide enough to take in part of the neighbours' states, so its weight in the filled states and at the Fermi level can be too high.", "The remaining notes are on the crystal's structure and ground state.", "Tm is calculated as trivalent, with its 4f electrons held in the core, so their moment and levels are left out. Its PAW file is pslibrary's, regenerated with an added f projector that was set by agreement with VASP."], "structure": {"cell": {"a": 4.018, "b": 9.963, "c": 6.811}, "sites": [["Tm", "4c", 0, 0.0621, 0.25], ["Ni", "4c", 0, 0.7852, 0.25], ["Al", "8f", 0, 0.3443, 0.0542]], "relaxed_in": "r²SCAN", "starting_structure": "a calculated one from the Materials Project"}, "values": {"filled_shells": {"Tm 5d": {"electrons_per_atom": 2.2, "centre_eV": -2.36, "lower_mark_eV": -5.9, "upper_mark_eV": -0.3}, "Ni 3d": {"electrons_per_atom": 8.9, "centre_eV": -2.21, "lower_mark_eV": -3.3, "upper_mark_eV": -1.2}, "Al 3p": {"electrons_per_atom": 2.3, "centre_eV": -2.96, "lower_mark_eV": -6.6, "upper_mark_eV": -0.5}}, "states_at_the_fermi_level_per_eV_per_atom": 0.39, "mean_states_per_eV_per_atom_in_ranges_from_the_fermi_level": {"−1.5 to 0 eV": 0.65, "−0.3 to 0 eV": 0.53, "0 to 0.3 eV": 0.29, "0 to 1.5 eV": 0.42}, "shares_at_the_fermi_level_percent": {"Tm 5d": 38, "Al 3p": 34, "Ni 3d": 16, "the rest": 11}, "states_at_the_fermi_level_per_eV_per_atom_of_its_element": {"Tm 5d": 0.59, "Ni 3d": 0.25, "Al 3p": 0.26}}, "ground_state": {"method": "r²SCAN", "program": "our DFT code", "energy_above_hull_meV_per_atom": 0, "magnetic_order_without_4f_moments": "none"}, "notes_on_the_results": {"notes": ["Within 1.5 eV of the Fermi level the density of states, per eV and atom and averaged over about 0.1 eV, is highest (0.96) at +1.35 eV. Within 1.5 eV of the Fermi level it is lowest (0.23) at +0.65 eV."]}, "run_times": {"this_property": ["Our DFT code, r²SCAN single point with density of states (8 atoms, 500 k-points, 3,240-point k-mesh for the density of states): 17 s on 16 vCPUs (AMD EPYC)."]}}